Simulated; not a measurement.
{"formula": "CsKGa2Cl8", "space_group": "R-3", "property": "Bader charges", "method": {"name": "r²SCAN+rVV10, with Bader's analysis of the density", "program": "our DFT code", "known_error": "In our tests on over 100 crystals, our DFT code's and VASP's mean charges of an element differed by 0.01 e in the median, and by about 0.3 e at most, in perchlorates, where our DFT code's match a calculation with all the electrons."}, "notes": ["A Bader charge is not an oxidation state: in a salt it's usually smaller, and in an alloy it also counts how the atoms share the space.", "Our own script averages the atoms' charges, and gives any maximum of the density on a bond between two like atoms of a non-metal or metalloid to those atoms.", "The remaining notes are on the crystal's structure and ground state.", "The gap of a halide in r²SCAN+rVV10 is typically 25 to 35% too narrow, by our tests."], "values": {"mean_charges_e": {"Cs": 0.89, "K": 0.88, "Ga": 1.65, "Cl": -0.63}, "mean_basin_volumes_Å3": {"Cs": 37.5, "K": 22.1, "Ga": 10.9, "Cl": 34.6}}, "structure": {"cell": {"a": 6.654, "c": 28.151}, "sites": [["Cs", "3a", 0, 0, 0], ["K", "3b", 0, 0, 0.5], ["Ga", "6c", 0, 0, 0.2556], ["Cl", "6c", 0, 0, 0.3331], ["Cl", "18f", 0.0007, 0.387, 0.4369]], "relaxed_in": "r²SCAN+rVV10", "starting_structure": "a calculated one from the Alexandria database"}, "ground_state": {"method": "r²SCAN+rVV10", "program": "our DFT code", "energy_above_hull_meV_per_atom": 5, "magnetic_order": "none"}, "run_times": {"this_property": ["Our DFT code, r²SCAN+rVV10 single point with Bader charges (12 atoms, 108 k-points): 20 s on 4 vCPUs (AMD EPYC)."]}}